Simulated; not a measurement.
{"formula": "BiSbP", "space_group": "P-1", "property": "Bader charges", "method": {"name": "r²SCAN+rVV10, with Bader's analysis of the density", "program": "our DFT code", "known_error": "In our tests on over 100 crystals, our DFT code's and VASP's mean charges of an element differed by 0.01 e in the median, and by about 0.3 e at most, in perchlorates, where our DFT code's match a calculation with all the electrons."}, "notes": ["A Bader charge is not an oxidation state: in a salt it's usually smaller, and in an alloy it also counts how the atoms share the space.", "Our own script averages the atoms' charges, and gives any maximum of the density on a bond between two like atoms of a non-metal or metalloid to those atoms.", "Electrons between the atoms, as in an electride, count as an atom's unless the density has a maximum there.", "The values leave out spin–orbit coupling."], "values": {"mean_charges_e": {"Bi": 0.28, "Sb": 0.13, "P": -0.41}, "mean_basin_volumes_Å3": {"Bi": 31.5, "Sb": 30.1, "P": 24.5}}, "structure": {"cell": {"a": 4.489, "b": 6.371, "c": 6.969, "alpha": 110.81, "beta": 103.24, "gamma": 101.68}, "sites": [["Bi", "2i", 0.1259, 0.4218, 0.3081], ["Sb", "2i", 0.2017, 0.9095, 0.3183], ["P", "2i", 0.4579, 0.8295, 0.0124]], "relaxed_in": "r²SCAN+rVV10", "starting_structure": "a calculated one from the Alexandria database"}, "ground_state": {"method": "r²SCAN+rVV10", "program": "our DFT code", "energy_above_hull_meV_per_atom": 93, "magnetic_order": "none"}, "notes_on_the_results": {"notes": ["The remaining notes are on the crystal's structure and ground state.", "Spin–orbit coupling takes the ground state's density of states at the Fermi level from 0.17 to 0.13 per eV per atom."]}, "run_times": {"this_property": ["Our DFT code, r²SCAN+rVV10 single point with Bader charges (6 atoms, 539 k-points): 16 s on 16 vCPUs (AMD EPYC)."]}}